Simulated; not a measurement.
{"formula": "Y2Pt", "space_group": "Pnma", "property": "plasma frequency and Fermi velocity", "method": {"name": "r²SCAN", "program": "The DFT code and BoltzTraP2 26.3.1", "known_error": "In our tests on 28 metals, its plasma frequencies missed the measured ones by 13% in the median and were mostly too high, most of all in the magnets Fe and FeSn, at 1.7 and 2.6 times the measured."}, "notes": ["BoltzTraP2 interpolated the bands from 328 irreducible k-points. The sums over the Fermi surface are at 300 K, without spin–orbit coupling. The plasma frequency is Drude's, unscreened. All electrons are taken to have one mean free path λ, which isn't calculated. Correlations that make electrons heavier are left out."], "structure": {"cell": {"a": 7.151, "b": 4.802, "c": 8.8}, "sites": [["Y", "4c", 0.0085, 0.25, 0.166], ["Y", "4c", 0.1428, 0.25, 0.5826], ["Pt", "4c", 0.2412, 0.25, 0.9083]], "relaxed_in": "r²SCAN", "starting_structure": "a calculated one from the Materials Project"}, "values": {"plasma_frequency_eV": 2.45, "rms_fermi_velocity_1e5_m_per_s": 2.5, "resistivity_times_mean_free_path_1e-16_ohm_m2": 22.0, "lowest_plasma_frequency_eV": 1.77, "highest_plasma_frequency_eV": 2.98, "resistivity_times_mean_free_path_along_best_axis_1e-16_ohm_m2": 15.0, "resistivity_times_mean_free_path_along_worst_axis_1e-16_ohm_m2": 37.1}, "ground_state": {"method": "r²SCAN", "program": "dft", "energy_above_hull_meV_per_atom": 0, "magnetic_order": "none"}, "notes_on_the_results": {"notes": ["The plasma frequency is 2.98 eV along b, 2.44 along c and 1.77 along a, with a root mean square of 2.45.", "The resistivity times λ is 15.0 × 10⁻¹⁶ Ω m² along b, 23.5 along c and 37.1 along a, with a harmonic mean of 22.0."]}, "run_times": {"this_property": ["r²SCAN single point with band energies, 5 runs (12 atoms, 144 k-points): from 10 s (bands at 54 k-points) to 25 s (bands at 320 k-points) on 16 vCPUs, summing to 89 s.", "BoltzTraP2, band interpolation and Boltzmann transport, 3 runs (12 atoms, 8 bands): from 2 s (54 irreducible k-points) to 3 s (328 irreducible k-points) on 4 vCPUs (AMD EPYC), summing to 7 s.", "Together these used 24 vCPU-minutes."]}}